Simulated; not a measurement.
{"formula": "Ba2GaNbO6", "space_group": "R-3m", "property": "refractive index and optical absorption", "method": {"name": "r²SCAN by independent particles, moved to HSE06's gap, without excitons, local fields, phonons or spin–orbit coupling", "program": "dft", "known_error": "In our tests on 54 crystals with direct gaps over 1.2 eV, it missed the refractive index measured below the gap by 3% on average, while Abbe numbers were about a quarter too high, and absorption near the edge was often only half the measured."}, "notes": ["The onsets share the error of HSE06's gap. In our tests on 35 oxides of early transition metals to which it gave over 4 eV, HSE06's gap was always wider than the measured one, mostly an edge of absorption, by 1.0 eV on average.", "The remaining notes are on the crystal's structure and ground state.", "In a wide-gap oxide of Ti, V, Nb, Ta, Mo or W, the gap in r²SCAN is typically 0 to 15% below the measured edge of absorption, by our tests."], "values": {"refractive_index_at_long_wavelengths": 2.07, "electronic_permittivity": 4.29, "refractive_index_at_589_nm": 2.12, "refractive_index_at_589_nm_by_polarisation": {"across c": 2.11, "along c": 2.14}, "birefringence_at_long_wavelengths": 0.033, "birefringence_at_589_nm": 0.037, "abbe_number": 32, "onset_of_direct_absorption_at_1_per_μm_eV": 4.94, "onset_above_band_gap_eV": 0.31, "onset_of_direct_absorption_at_10_per_μm_eV": 5.3, "direct_absorption_at_589_nm_per_μm": 0, "efficiency_of_an_ideal_solar_cell_0.5_μm_thick_by_direct_absorption_percent": 0.0}, "structure": {"cell": {"a": 5.797, "c": 28.47}, "sites": [["Ba", "6c", 0, 0, 0.1285], ["Ba", "6c", 0, 0, 0.2827], ["Ga", "6c", 0, 0, 0.4054], ["Nb", "3a", 0, 0, 0], ["Nb", "3b", 0, 0, 0.5], ["O", "18h", 0.1544, 0.8456, 0.4565], ["O", "18h", 0.1639, 0.8361, 0.0398]], "relaxed_in": "r²SCAN", "starting_structure": "a calculated one from the Alexandria database"}, "ground_state": {"method": "r²SCAN", "program": "dft", "energy_above_hull_meV_per_atom": 45, "magnetic_order": "none"}, "notes_on_the_results": {"notes": ["Every transition is moved up by 1.05 eV, which makes the least direct gap 4.63 eV, as in HSE06. That is also its band gap.", "The transition across r²SCAN's least direct gap, at Γ, is forbidden or nearly so: its Kane energy 2|p|²/m is under 0.01 eV. The first transition at that point whose mean Kane energy is 1 eV or more lies 0.77 eV higher.", "Direct absorption that is under 1 per μm, but can still matter in a thick piece, begins at the least direct gap of 4.63 eV.", "The polarisations' onsets lie close together: their spread, from where one reaches 1 per μm to where all do, is 0.05 eV.", "Up to 12 eV, the mean ε₂, smoothed by 0.1 eV, has peaks of 6.6 at 6.1 eV and 5.9 at 10.1 eV.", "The remaining notes are on the crystal's structure and ground state.", "The crystal lies 45 meV per atom above another structure of this formula, one from Alexandria in space group Fm-3m."]}, "run_times": {"this_property": ["HSE06 single point with band energies (20 atoms, 25 k-points, bands at 3 k-points): 21 s on 16 vCPUs (AMD EPYC).", "r²SCAN single point with independent-particle optics (20 atoms, 64 k-points, 172 bands, k·p interpolation between the k-points): 67 s on 4 vCPUs (AMD EPYC).", "r²SCAN single point with independent-particle optics (20 atoms, 64 k-points, 1 k-point for the optics, 65 empty bands): 18 s on 4 vCPUs (AMD EPYC).", "Together these used 11 vCPU-minutes."]}}